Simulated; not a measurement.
{"formula": "TlOCl", "space_group": "Pmmn", "property": "band gap", "method": {"name": "HSE06, without phonons or spin–orbit coupling, but for the values that name the coupling", "program": "dft", "known_error": "In our tests on 150 semiconductors to which it gave 1 to 4 eV, HSE06 missed the measured gap by 0.3 eV on average, and was up to about 1 eV too narrow in ionic ones."}, "notes": ["The change that spin–orbit coupling makes to the gap is from HSE06 made self-consistent with it.", "Coordinates of k are in the reciprocal axes of the conventional cell."], "caution": "The crystal's structure or ground state is in some doubt; see the notes after the results.", "values": {"band_gap_eV": 1.86, "gap_type": "indirect", "valence_top_at": "zone-boundary point k = (0.5, 0.5, 0)", "conduction_bottom_at": "Γ", "least_direct_gap_eV": 2.21, "least_direct_gap_at": "Γ", "band_gap_with_spin_orbit_eV": 1.87, "least_direct_gap_with_spin_orbit_eV": 2.21}, "structure": {"origin_choice": 2, "cell": {"a": 3.683, "b": 4.201, "c": 8.101}, "sites": [["Tl", "2a", 0.25, 0.25, 0.1316], ["Cl", "2b", 0.25, 0.75, 0.6414], ["O", "2b", 0.25, 0.75, 0.0454]], "relaxed_in": "r²SCAN+rVV10", "starting_structure": "a calculated one, made by putting other elements into a structure from the Materials Project or the Crystallography Open Database and relaxing it with the learned potential PET-OMat"}, "ground_state": {"method": "r²SCAN+rVV10", "program": "dft", "energy_above_hull_meV_per_atom": 0, "band_gap_eV": 1.08, "band_gap_with_spin_orbit_eV": 1.08, "magnetic_order": "none"}, "notes_on_the_results": {"notes": ["The remaining notes are on the crystal's structure and ground state.", "Learned potentials relaxed some other structures of this formula and put them higher, and DFT didn't calculate them, so one may still be lower."]}, "run_times": {"this_property": ["HSE06 single point with band energies, 3 runs (6 atoms): from 10 s (24 k-points, bands at 1 k-point) to 14 s (120 k-points, bands at 4 k-points) on 16 vCPUs, summing to 35 s.", "HSE06+SOC single point with band energies (6 atoms, 24 k-points, bands at 1 k-point): 20 s on 16 vCPUs (AMD EPYC).", "Together these used 15 vCPU-minutes."]}}